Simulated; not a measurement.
{"formula": "SrH2", "space_group": "P6_3/mmc", "property": "Bader charges", "method": {"name": "r²SCAN, with Bader's analysis of the density", "program": "our DFT code", "known_error": "In our tests on over 100 crystals, our DFT code's and VASP's mean charges of an element differed by 0.01 e in the median, and by about 0.3 e at most, in perchlorates, where our DFT code's match a calculation with all the electrons."}, "notes": ["A Bader charge is not an oxidation state: in a salt it's usually smaller, and in an alloy it also counts how the atoms share the space.", "Our own script averages the atoms' charges, and gives any maximum of the density on a bond between two like atoms of a non-metal or metalloid to those atoms.", "The remaining notes are on the crystal's structure and ground state.", "A real form can lie above another if it is made at high pressure or temperature. DFT can also misrank two forms, as r²SCAN puts rutile above anatase, and hcp Co above bcc.", "The gap in r²SCAN is typically 20 to 30% too narrow, by our tests."], "structure": {"cell": {"a": 4.107, "c": 5.698}, "sites": [["Sr", "2c", "1/3", "2/3", 0.25], ["H", "2a", 0, 0, 0], ["H", "2d", "1/3", "2/3", 0.75]], "relaxed_in": "r²SCAN", "starting_structure": "a calculated one from the Materials Project"}, "values": {"mean_charges_e": {"Sr": 1.48, "H": -0.74}, "mean_basin_volumes_Å3": {"Sr": 18.5, "H": 11.6}}, "ground_state": {"method": "r²SCAN", "program": "our DFT code", "energy_above_hull_meV_per_atom": 45, "magnetic_order": "none"}, "notes_on_the_results": {"notes": ["The remaining notes are on the crystal's structure and ground state.", "The crystal lies 45 meV per atom above another structure of this formula, a measured one (COD 4030810) in space group Pnma."]}, "run_times": {"this_property": ["Our DFT code, r²SCAN single point with Bader charges (6 atoms, 567 k-points): 3 s on 4 vCPUs (AMD EPYC)."]}}